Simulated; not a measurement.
{"formula": "Cs3SrPu2Cl9", "space_group": "P-3m1", "property": "magnetic ground state among collinear orders", "method": {"name": "r²SCAN+U (U = 1 eV on Pu)", "program": "dft", "known_error": "Our tests don't give its error for the magnetic order of a compound of Np or Pu, and it can choose the wrong order, or give one to a crystal that really has none."}, "notes": ["The moments are spins alone, and a site's is that within a sphere whose radius is about 0.4 of its atom's shortest bond.", "The values with spin–orbit coupling rest on a further run, with no atom moved and the spins started along c. All the others leave it out. A small change in an actinide's spin doesn't show that the coupling matters little.", "In our tests, r²SCAN+U put plutonium's dihalides, Pu₂Cl₅ and Pu₂Br₅ 40 to 110 meV per atom below mixtures of the metal and the trihalide. That is doubtful, since a study of the phase diagram of Pu and PuCl₃ found no lower chloride (Los Alamos report LADC-5728).", "The moments on plutonium are the spins alone, without the orbital moment, which opposes the spin and is usually as large or larger. The real moments on plutonium, and their order, may be quite different, or they may vanish. With five 5f electrons plutonium's real moment is about 1 μB at most, and with six it is zero, so a larger spin here doesn't mean a larger real moment.", "The ground state's two gaps alone don't show whether spin–orbit coupling has inverted the bands.", "With spin–orbit coupling a gap in r²SCAN+U is usually too narrow, unless the bands are inverted, so it needn't be nearer the real one than the gap without."], "caution": "Some of these results are doubtful; see the notes after them.", "structure": {"cell": {"a": 8.025, "c": 9.771}, "sites": [["Cs", "1a", 0, 0, 0], ["Cs", "2d", "1/3", "2/3", 0.3283], ["Sr", "1b", 0, 0, 0.5], ["Pu", "2d", "1/3", "2/3", 0.8336], ["Cl", "3e", 0.5, 0, 0], ["Cl", "6i", 0.1658, 0.8342, 0.6689]], "relaxed_in": "r²SCAN+U (U = 1 eV on Pu)", "starting_structure": "a calculated one from the Alexandria database"}, "values": {"magnetic_order": "ferromagnetic", "kind_of_order_is_decided_in_this_method": false, "net_moment_μB_per_formula_unit": 12.0, "magnetisation_T": 0.26, "site_moments_μB": {"Pu": 5.46}, "with_spin_orbit": {"sizes_of_spin_moments_μB": {"Pu": 5.29}, "net_spin_moment_μB_per_formula_unit": 11.72}, "without_it_on_the_same_k_points": {"sizes_of_spin_moments_μB": {"Pu": 5.46}, "net_spin_moment_μB_per_formula_unit": 12.0}, "list_of_orders": [{"order": "parallel spins", "energy_meV_per_magnetic_atom": 0}, {"order": "spins opposed in none of the Pu–Pu pairs at 5.66 Å and all at 8.00 Å", "energy_meV_per_magnetic_atom": 0.3}, {"order": "spins opposed in 1/3 of the Pu–Pu pairs at 5.66 Å and 1/3 at 8.00 Å", "energy_meV_per_magnetic_atom": 4.0}, {"order": "spins opposed in 1/3 of the Pu–Pu pairs at 5.66 Å and 2/3 at 8.00 Å", "energy_meV_per_magnetic_atom": 4.0}, {"order": "spins opposed in all of the Pu–Pu pairs at 5.66 Å and none at 8.00 Å", "energy_meV_per_magnetic_atom": 11.1}]}, "ground_state": {"method": "r²SCAN+U", "program": "dft", "energy_above_hull_meV_per_atom": 14}, "notes_on_the_results": {"notes": ["By their coarse meshes of k-points, the list's energies can be several meV off.", "The lowest calculated mixture of competing phases rests on the fitted energy of Pu, with which that metal's compounds can be off by 1 eV for each of its atoms. Alloys and other metal-rich compounds of Pu are left out in r²SCAN+U, and one of them might lower the mixture.", "The magnetic order is undecided, since the lowest states are too close to rank with confidence. One of them has opposed spins and no net moment, and the values are for another. The pairs that Cl bridges at over 140° are Pu–Cl–Pu at 5.66 Å (180°).", "This is the lowest state found from eight collinear starts. The list's distances and energies, per Pu, are from rougher runs with fewer k-points, on the structure relaxed from parallel spins. With the full k-points, and relaxed only where that promised a gain, the best other state lies 0.3 meV per Pu higher. The gap depends on the order: in r²SCAN+U and on the same k-points, another state, with opposed spins and no net moment, has a gap that is 0.09 eV wider. The list leaves out further states, from +7.7 up.", "The electrons with a U may settle in several states, and this is the lowest that a search found in this cell."]}}